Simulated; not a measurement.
{"formula": "Sc2O2Se", "space_group": "Fddd", "property": "refractive index and optical absorption", "method": {"name": "r²SCAN by independent particles, moved to HSE06's gap, without excitons, local fields, phonons or spin–orbit coupling", "program": "dft", "known_error": "In our tests on 54 crystals with direct gaps over 1.2 eV, it missed the refractive index measured below the gap by 3% on average, while Abbe numbers were about a quarter too high, and absorption near the edge was often only half the measured."}, "notes": ["The onsets share the error of HSE06's gap. In our tests on 150 semiconductors to which it gave 1 to 4 eV, HSE06 missed the measured gap by 0.3 eV on average, and was up to about 1 eV too narrow in ionic ones.", "The remaining notes are on the crystal's structure and ground state.", "The gap in r²SCAN is typically 20 to 30% too narrow, by our tests."], "caution": "The crystal's structure or ground state is in some doubt; see the notes after the results.", "values": {"refractive_index_at_long_wavelengths": 2.5, "electronic_permittivity": 6.23, "refractive_index_at_589_nm": 2.64, "refractive_index_at_589_nm_by_polarisation": {"along a": 2.52, "along b": 2.64, "along c": 2.75}, "birefringence_at_long_wavelengths": 0.184, "birefringence_at_589_nm": 0.228, "abbe_number": 14, "onset_of_direct_absorption_at_1_per_μm_eV": 3.55, "onset_above_band_gap_eV": 0.59, "onset_of_direct_absorption_at_10_per_μm_eV": 3.86, "direct_absorption_at_589_nm_per_μm": 0, "efficiency_of_an_ideal_solar_cell_0.5_μm_thick_by_direct_absorption_percent": 1.2}, "structure": {"origin_choice": 2, "cell": {"a": 6.803, "b": 9.052, "c": 9.418}, "sites": [["Sc", "16f", 0.125, 0.4361, 0.125], ["O", "16g", 0.125, 0.125, 0.49], ["Se", "8a", 0.125, 0.125, 0.125]], "relaxed_in": "r²SCAN", "starting_structure": "a calculated one from the Alexandria database"}, "ground_state": {"method": "r²SCAN", "program": "dft", "energy_above_hull_meV_per_atom": 45, "magnetic_order": "none"}, "notes_on_the_results": {"notes": ["Every transition is moved up by 0.78 eV, which makes the least direct gap 2.96 eV, as in HSE06. That is also its band gap.", "The transition across r²SCAN's least direct gap, at Γ, is forbidden or nearly so: its Kane energy 2|p|²/m is under 0.01 eV. The first transition at that point whose mean Kane energy is 1 eV or more lies 0.91 eV higher.", "Direct absorption that is under 1 per μm, but can still matter in a thick piece, begins at the least direct gap of 2.96 eV.", "Some polarisation reaches 1 per μm at 3.40 eV, and at 3.77 eV all of them do, a spread of 0.37 eV. By axis, it is first reached at 3.77 eV along a, 3.40 eV along b and 3.66 eV along c.", "Up to 10 eV, the mean ε₂, smoothed by 0.1 eV, has peaks of 11 at 4.8 eV and 6.0 at 9.4 eV.", "Sunlight (AM1.5G) offers 2.1 mA/cm² above the band gap of 2.96 eV, of which a film 500 nm thick on a mirror, with no reflection at its front, absorbs 0.5. With only the radiative loss of a perfect absorber with that gap, a film's efficiency would be 1.2%.", "The remaining notes are on the crystal's structure and ground state.", "Another structure of this formula, one built by analogy with a form of Sc₂O₂S, in space group P6_3/mmc, lies 45 meV per atom below the crystal."]}, "run_times": {"this_property": ["HSE06 single point (10 atoms, 4×4×4 k-mesh): 13 s on 16 vCPUs (AMD EPYC).", "r²SCAN single point with independent-particle optics (10 atoms, 105 k-points, 102 bands, k·p interpolation between the k-points): 55 s on 4 vCPUs (AMD EPYC).", "r²SCAN single point with independent-particle optics (10 atoms, 105 k-points, 1 k-point for the optics, 35 empty bands): 11 s on 4 vCPUs (AMD EPYC).", "Together these used 7.9 vCPU-minutes."]}}